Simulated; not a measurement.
{"material": "CuAu(101) on V-ended SrVO₃(001) (cubic perovskite structure)", "family": "metal films on metallic oxides", "design": {"metal": "CuAu(101)", "substrate": "SrVO3(001):V"}, "interface": "CuAu(101) on V-ended SrVO₃(001) (cubic perovskite structure)", "metal_structure": "L1₀", "model": "A clean film on a clean face, at 0 K. It is strained to a common cell with at least six of its atoms to a layer, and never to a smaller one or a multiple of that, even where the two lattices match, so it usually meets the face at many different sites. The work of adhesion is the work to part them, or twice the metal's surface energy if that is less. The contact angle follows from it by the Young–Dupré equation.", "method": "r²SCAN+rVV10 with PAW at 450 eV, in the DFT code. The learned potential PET-MAD searched for the face's reconstruction and the film's placing, and DFT relaxed the lowest that it found, with the ceramic's lower half held and the film's outer layers rigid. There is no dipole correction. Each material's crystal and surface energy, and an insulator's band edges, were calculated once beforehand, and aren't among this design's timed runs.", "check_against_measurements": {"summary": "No measurement of wetting was found for these crystals, so the values are unchecked. On insulating oxides and halides, the same method's changes were 0.73 J/m² off, against 0.84 for predicting none.", "properties": {}}, "warnings": ["This face's ending names its highest atoms, or an ionic crystal's highest cation, which needn't make up its whole outer plane.", "The film is perfectly ordered, and none of its elements is let gather at a face. Its contact angle is only formal."], "caution": "Some of these results are doubtful; see the notes after them.", "work_of_adhesion_J_per_m2": 1.17, "work_to_part_J_per_m2": 1.17, "work_to_part_before_sides_relax_J_per_m2": 1.54, "work_to_part_by_PET_MAD_J_per_m2": 0.6, "given_back_as_sides_relax_J_per_m2": {"film": 0.19, "ceramic": 0.18}, "contact_angle_degrees": 100, "metal_surface_energy_J_per_m2": 1.41, "ceramic_surface_energy_mean_of_both_faces_J_per_m2": 1.51, "first_layer_above_highest_ceramic_atom_angstrom": 2.29, "first_layer_to_nearest_ceramic_atom": {"Au–Sr": {"least_angstrom": 4.56, "mean_angstrom": 4.8, "film_atoms": 6, "film_atoms_near_the_least": 4, "near_means_within_angstrom": 0.35}, "Au–O": {"least_angstrom": 3.07, "mean_angstrom": 3.15, "film_atoms": 6, "film_atoms_near_the_least": 6, "near_means_within_angstrom": 0.35}, "Au–V": {"least_angstrom": 2.76, "mean_angstrom": 3.1, "film_atoms": 6, "film_atoms_near_the_least": 4, "near_means_within_angstrom": 0.35}, "Cu–Sr": {"least_angstrom": 4.28, "mean_angstrom": 4.36, "film_atoms": 6, "film_atoms_near_the_least": 6, "near_means_within_angstrom": 0.35}, "Cu–O": {"least_angstrom": 2.0, "mean_angstrom": 2.25, "film_atoms": 6, "film_atoms_near_the_least": 4, "near_means_within_angstrom": 0.35}, "Cu–V": {"least_angstrom": 2.76, "mean_angstrom": 2.79, "film_atoms": 6, "film_atoms_near_the_least": 6, "near_means_within_angstrom": 0.35}}, "in_the_top_angstrom_of_a_cell_of_the_bare_face": "2 O and 1 V", "area_angstrom2": 72.9, "film_principal_strains": [-0.0081, -0.0512], "angle_as_laid_between_film_shortest_in_plane_bond_and_face_shortest_repeat_degrees": 14.0, "k_mesh": [5, 2, 1], "crystals": ["SrVO₃ is indexed in Pm-3m, with a = 3.818 Å, as DFT relaxed it. It started from the Crystallography Open Database's entry 1512117, which PET-MAD relaxed first.", "CuAu is indexed in P4/mmm, with a = 2.845 Å, c = 3.533 Å, as DFT relaxed it. It started from the Crystallography Open Database's entry 9004223, which PET-MAD relaxed first."], "structure_relaxed_by_PET_MAD": {"cell_angstrom": [[3.818, 3.818, 0.0], [-11.453, 7.636, 0.0], [0.0, 0.0, 29.961]], "elements": ["Sr", "Sr", "Sr", "Sr", "Sr", "O", "O", "O", "O", "O", "V", "V", "V", "V", "V", "O", "O", "O", "O", "O", "O", "O", "O", "O", "O", "Sr", "Sr", "Sr", "Sr", "Sr", "O", "O", "O", "O", "O", "V", "V", "V", "V", "V", "O", "O", "O", "O", "O", "O", "O", "O", "O", "O", "Sr", "Sr", "Sr", "Sr", "Sr", "O", "O", "O", "O", "O", "V", "V", "V", "V", "V", "O", "O", "O", "O", "O", "O", "O", "O", "O", "O", "Cu", "Cu", "Cu", "Cu", "Cu", "Cu", "Au", "Au", "Au", "Au", "Au", "Au", "Cu", "Cu", "Cu", "Cu", "Cu", "Cu", "Au", "Au", "Au", "Au", "Au", "Au", "Cu", "Cu", "Cu", "Cu", "Cu", "Cu", "Au", "Au", "Au", "Au", "Au", "Au", "Cu", "Cu", "Cu", "Cu", "Cu", "Cu", "Au", "Au", "Au", "Au", "Au", "Au"], "positions_angstrom": [[-7.636, 7.636, 5.658], [-3.818, 3.818, 5.658], [-3.818, 7.636, 5.658], [0.0, 0.0, 5.658], [0.0, 3.818, 5.658], [-5.726, 9.545, 5.5], [-1.909, 5.727, 5.5], [-5.726, 5.727, 5.5], [1.909, 1.909, 5.5], [-1.909, 1.909, 5.5], [-5.726, 9.545, 7.398], [-1.908, 5.727, 7.398], [-5.726, 5.727, 7.398], [-9.544, 9.545, 7.398], [-1.908, 1.909, 7.398], [-7.636, 9.545, 7.411], [-3.818, 5.727, 7.411], [-7.636, 5.727, 7.411], [0.0, 1.909, 7.411], [0.0, 5.727, 7.411], [-5.726, 7.636, 7.411], [-1.908, 3.818, 7.411], [-5.726, 3.818, 7.411], [-9.544, 7.636, 7.411], [1.909, 3.818, 7.411], [-7.636, 7.636, 9.326], [-3.818, 3.818, 9.326], [-3.818, 7.636, 9.326], [0.0, 0.0, 9.326], [0.0, 3.818, 9.326], [-5.727, 9.545, 9.326], [-1.909, 5.727, 9.326], [-5.727, 5.727, 9.326], [1.909, 1.909, 9.326], [-1.909, 1.909, 9.326], [-5.72, 9.539, 11.245], [-1.906, 5.727, 11.244], [-5.729, 5.731, 11.247], [1.901, 1.918, 11.246], [-1.905, 1.908, 11.247], [-7.636, 9.544, 11.27], [-3.82, 5.728, 11.256], [-7.632, 5.728, 11.222], [-0.002, 1.91, 11.221], [0.007, 5.726, 11.25], [-5.725, 7.634, 11.218], [-1.906, 3.814, 11.253], [-5.726, 3.824, 11.254], [-9.545, 7.636, 11.27], [1.91, 3.822, 11.224], [-7.627, 7.615, 13.182], [-3.828, 3.808, 13.19], [-3.835, 7.633, 13.215], [-11.477, 7.649, 13.186], [-0.005, 3.804, 13.228], [-5.661, 9.479, 13.158], [-1.891, 5.732, 13.145], [-5.766, 5.782, 13.186], [1.843, 1.973, 13.158], [-1.858, 1.876, 13.19], [-5.795, 9.57, 15.018], [-1.969, 5.689, 14.984], [-5.756, 5.673, 15.072], [-9.522, 9.481, 15.021], [-1.973, 1.895, 15.076], [-7.634, 9.543, 14.926], [-3.788, 5.734, 15.013], [-7.63, 5.762, 15.201], [0.046, 1.893, 15.218], [0.026, 5.74, 15.038], [-5.74, 7.674, 15.214], [-1.906, 3.848, 15.03], [-5.722, 3.841, 15.018], [-9.543, 7.631, 14.929], [1.95, 3.822, 15.199], [-4.054, 9.816, 17.218], [-7.333, 13.057, 17.225], [-10.432, 16.214, 17.561], [-2.157, 11.701, 17.223], [-5.397, 14.982, 17.211], [-8.554, 18.094, 17.479], [-1.506, 9.175, 17.772], [-4.765, 12.426, 17.692], [-7.923, 15.596, 17.836], [0.391, 11.096, 17.804], [-2.8, 14.278, 17.696], [-9.843, 13.697, 17.799], [-2.521, 8.3, 20.074], [-5.677, 11.446, 20.044], [-8.846, 14.604, 20.097], [-0.622, 10.196, 20.075], [-3.77, 13.354, 20.042], [-6.925, 16.524, 20.097], [-3.169, 10.846, 19.662], [-6.322, 14.001, 19.718], [-9.526, 17.206, 19.914], [-1.244, 12.738, 19.699], [-8.213, 12.074, 19.679], [-11.435, 15.288, 19.884], [-4.537, 10.306, 22.245], [-7.719, 13.488, 22.245], [-10.9, 16.669, 22.245], [-2.628, 12.215, 22.245], [-5.81, 15.397, 22.245], [-8.991, 18.578, 22.245], [-1.992, 9.67, 22.245], [-5.174, 12.851, 22.245], [-8.355, 16.033, 22.245], [-0.083, 11.579, 22.245], [-3.264, 14.76, 22.245], [-10.264, 14.124, 22.245], [-3.286, 9.054, 24.461], [-6.467, 12.236, 24.461], [-9.648, 15.418, 24.461], [-1.376, 10.963, 24.461], [-4.558, 14.145, 24.461], [-7.74, 17.326, 24.461], [-3.922, 11.6, 24.461], [-7.103, 14.781, 24.461], [-10.285, 17.963, 24.461], [-2.013, 13.509, 24.461], [-9.012, 12.872, 24.461], [-12.194, 16.054, 24.461]]}, "structure_relaxed_by_DFT": {"cell_angstrom": [[3.818, 3.818, 0.0], [-11.453, 7.636, 0.0], [0.0, 0.0, 29.961]], "elements": ["Sr", "Sr", "Sr", "Sr", "Sr", "O", "O", "O", "O", "O", "V", "V", "V", "V", "V", "O", "O", "O", "O", "O", "O", "O", "O", "O", "O", "Sr", "Sr", "Sr", "Sr", "Sr", "O", "O", "O", "O", "O", "V", "V", "V", "V", "V", "O", "O", "O", "O", "O", "O", "O", "O", "O", "O", "Sr", "Sr", "Sr", "Sr", "Sr", "O", "O", "O", "O", "O", "V", "V", "V", "V", "V", "O", "O", "O", "O", "O", "O", "O", "O", "O", "O", "Cu", "Cu", "Cu", "Cu", "Cu", "Cu", "Au", "Au", "Au", "Au", "Au", "Au", "Cu", "Cu", "Cu", "Cu", "Cu", "Cu", "Au", "Au", "Au", "Au", "Au", "Au", "Cu", "Cu", "Cu", "Cu", "Cu", "Cu", "Au", "Au", "Au", "Au", "Au", "Au", "Cu", "Cu", "Cu", "Cu", "Cu", "Cu", "Au", "Au", "Au", "Au", "Au", "Au"], "positions_angstrom": [[-7.636, 7.636, 5.658], [-3.818, 3.818, 5.658], [-3.818, 7.636, 5.658], [0.0, 0.0, 5.658], [0.0, 3.818, 5.658], [-5.726, 9.545, 5.5], [-1.909, 5.727, 5.5], [-5.726, 5.727, 5.5], [1.909, 1.909, 5.5], [-1.909, 1.909, 5.5], [-5.726, 9.545, 7.398], [-1.908, 5.727, 7.398], [-5.726, 5.727, 7.398], [-9.544, 9.545, 7.398], [-1.908, 1.909, 7.398], [-7.636, 9.545, 7.411], [-3.818, 5.727, 7.411], [-7.636, 5.727, 7.411], [0.0, 1.909, 7.411], [0.0, 5.727, 7.411], [-5.726, 7.636, 7.411], [-1.908, 3.818, 7.411], [-5.726, 3.818, 7.411], [-9.544, 7.636, 7.411], [1.909, 3.818, 7.411], [-7.636, 7.636, 9.326], [-3.818, 3.818, 9.326], [-3.818, 7.636, 9.326], [0.0, 0.0, 9.326], [0.0, 3.818, 9.326], [-5.727, 9.545, 9.326], [-1.909, 5.727, 9.326], [-5.727, 5.727, 9.326], [1.909, 1.909, 9.326], [-1.909, 1.909, 9.326], [-5.723, 9.542, 11.226], [-1.906, 5.725, 11.236], [-5.733, 5.733, 11.233], [1.904, 1.916, 11.226], [-1.901, 1.903, 11.235], [-7.635, 9.546, 11.265], [-3.823, 5.728, 11.252], [-7.634, 5.728, 11.213], [-0.001, 1.91, 11.217], [0.008, 5.725, 11.251], [-5.727, 7.635, 11.215], [-1.906, 3.812, 11.249], [-5.728, 3.823, 11.25], [-9.544, 7.637, 11.266], [1.91, 3.821, 11.217], [-7.617, 7.619, 13.177], [-3.819, 3.817, 13.152], [-3.826, 7.643, 13.192], [-11.473, 7.656, 13.189], [0.003, 3.812, 13.215], [-5.66, 9.483, 13.141], [-1.902, 5.721, 13.121], [-5.779, 5.775, 13.166], [1.85, 1.977, 13.141], [-1.856, 1.866, 13.176], [-5.755, 9.574, 14.971], [-1.935, 5.74, 14.951], [-5.682, 5.678, 15.03], [-9.507, 9.502, 14.967], [-1.981, 1.966, 15.042], [-7.628, 9.542, 14.909], [-3.826, 5.716, 14.983], [-7.662, 5.743, 15.186], [0.048, 1.887, 15.198], [0.006, 5.737, 15.008], [-5.752, 7.655, 15.183], [-1.925, 3.819, 15.009], [-5.728, 3.814, 14.986], [-9.536, 7.637, 14.904], [1.946, 3.799, 15.192], [-4.035, 9.792, 17.168], [-7.33, 13.039, 17.171], [-10.429, 16.189, 17.422], [-2.149, 11.676, 17.168], [-5.387, 14.978, 17.165], [-8.543, 18.076, 17.416], [-1.516, 9.16, 17.76], [-4.759, 12.407, 17.667], [-7.928, 15.578, 17.756], [0.402, 11.06, 17.73], [-2.785, 14.252, 17.668], [-9.832, 13.664, 17.787], [-2.506, 8.243, 20.021], [-5.659, 11.401, 19.995], [-8.819, 14.567, 20.037], [-0.594, 10.154, 20.02], [-3.75, 13.311, 19.996], [-6.916, 16.47, 20.038], [-3.154, 10.806, 19.622], [-6.31, 13.962, 19.63], [-9.513, 17.162, 19.807], [-1.224, 12.693, 19.616], [-8.199, 12.033, 19.623], [-11.418, 15.249, 19.774], [-4.586, 10.329, 22.139], [-7.768, 13.51, 22.139], [-10.95, 16.692, 22.139], [-2.678, 12.238, 22.139], [-5.859, 15.419, 22.139], [-9.041, 18.601, 22.139], [-2.041, 9.693, 22.139], [-5.223, 12.874, 22.139], [-8.404, 16.056, 22.139], [-0.132, 11.602, 22.139], [-3.314, 14.783, 22.139], [-10.313, 14.147, 22.139], [-3.335, 9.077, 24.355], [-6.516, 12.259, 24.355], [-9.698, 15.44, 24.355], [-1.426, 10.986, 24.355], [-4.607, 14.168, 24.355], [-7.789, 17.349, 24.355], [-3.971, 11.622, 24.355], [-7.153, 14.804, 24.355], [-10.334, 17.985, 24.355], [-2.062, 13.531, 24.355], [-9.062, 12.895, 24.355], [-12.243, 16.076, 24.355]]}, "notes_on_the_results": {"known_limit": "The work to part is the strained film's, while the metal's surface energy is the unstrained one. The contact angle, the cap on the work of adhesion and any interface energy therefore mix the two, and may be biased where the strain changes the film's area by over 5%, as it does in this cell. The size of that bias wasn't calculated. There is no Hubbard U, and no spin unless the metal is a magnet, so the oxide's metal ions at the cut face may be poorly described. "}, "run_times": ["search of a film's placings with PET-MAD (123 atoms): 197 s on 16 vCPUs (AMD EPYC).", "r²SCAN+rVV10 relaxation of a slab, 5 runs (48 to 123 atoms): 94 to 670 s each on 16 vCPUs (AMD EPYC)."]}